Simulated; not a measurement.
{"formula": "Cs4RbNp3O12", "space_group": "I4/mmm", "property": "electric field gradients and quadrupole couplings", "method": {"name": "r²SCAN+U (U = 1 eV on Np)", "program": "dft", "known_error": "In our tests on 74 crystals, none a known magnet or with a U, 83 quadrupole couplings lay typically 10% from the measured ones, but small ones can be far off, and in four salts with nearly degenerate d orbitals Fe's Mössbauer splittings were mostly 1.6 to 3 times too large."}, "notes": ["The gradients are for atoms at rest. Vzz is the tensor's principal value of largest size. A coupling is the size of eQVzz/h, for the isotope's tabulated quadrupole moment Q (Stone, IAEA, INDC(NDS)-0833, 2021). A site's number counts its element's sites in the structure's order.", "Spin–orbit coupling is left out, which can move the gradients at and beside Np. In our tests it moved some heavy elements' by next to nothing, and Bi's in Bi₂Se₃ by over half.", "The gradients are those of the magnetic state, whose order, uneven filling of the orbitals or slight distortion can give a site a gradient or an asymmetry that the structure's symmetry forbids. Where it makes a site's atoms differ, the largest is given. An NQR line leaves out the hyperfine field of that order, which would split it.", "The remaining notes are on the crystal's structure and ground state.", "The ground state's moments on neptunium are the spins alone, without the orbital moments that spin–orbit coupling brings. The real moments on neptunium, and their order, may be quite different, or they may vanish.", "With spin–orbit coupling a gap in r²SCAN+U is usually too narrow, so it needn't be nearer the real one than the gap without.", "r²SCAN+U can choose the wrong magnetic order, or give one to a crystal that really has none.", "With a U, an order of the f orbitals can distort a crystal far more than it really does."], "caution": "The crystal's structure or ground state is in some doubt; see the notes after the results.", "structure": {"cell": {"a": 9.004, "c": 8.965}, "sites": [["Cs", "8f", 0.25, 0.25, 0.25], ["Rb", "2a", 0, 0, 0], ["Np", "2b", 0, 0, 0.5], ["Np", "4c", 0, 0.5, 0], ["O", "4d", 0, 0.5, 0.25], ["O", "4e", 0, 0, 0.2955], ["O", "8i", 0.2972, 0, 0], ["O", "8j", 0.2598, 0.5, 0]], "relaxed_in": "r²SCAN+U (U = 1 eV on Np)", "starting_structure": "a calculated one from the Alexandria database"}, "values": {"sites": {"Cs": {"Vzz_1e21_V_per_m2": 10.2, "asymmetry": 0.09, "isotope": "133Cs", "quadrupole_coupling_size_MHz": 0.848, "highest_NQR_line_MHz": 0.182}, "Rb": {"Vzz_1e21_V_per_m2": -0.3, "asymmetry": 0.0, "Vzz_axis": "along c (towards a neighbouring O)", "isotope": "87Rb", "quadrupole_coupling_size_MHz": 0.962, "highest_NQR_line_MHz": 0.481}, "Np1": {"Vzz_1e21_V_per_m2": null}, "Np2": {"Vzz_1e21_V_per_m2": null}, "O1": {"Vzz_1e21_V_per_m2": 4.17, "asymmetry": 0.0, "isotope": "17O", "quadrupole_coupling_size_MHz": 2.58, "highest_NQR_line_MHz": 0.775}, "O2": {"Vzz_1e21_V_per_m2": 4.17, "asymmetry": 0.0, "isotope": "17O", "quadrupole_coupling_size_MHz": 2.58, "highest_NQR_line_MHz": 0.774}, "O3": {"Vzz_1e21_V_per_m2": 3.35, "asymmetry": 0.19, "isotope": "17O", "quadrupole_coupling_size_MHz": 2.07, "highest_NQR_line_MHz": 0.617}, "O4": {"Vzz_1e21_V_per_m2": 4.47, "asymmetry": 0.07, "isotope": "17O", "quadrupole_coupling_size_MHz": 2.77, "highest_NQR_line_MHz": 0.829}}}, "ground_state": {"method": "r²SCAN+U", "program": "dft", "energy_above_hull_meV_per_atom": 28, "magnetic_order": "antiferromagnetic"}, "notes_on_the_results": {"notes": ["In 10²¹ V/m², Vzz comes out as +101 (asymmetry 0.00) at Np1 and +73.3 (asymmetry 0.32) at Np2. That isn't given as a value, since the f shell may be partly filled, and this calculation can't be relied on for which of its orbitals are filled.", "The remaining notes are on the crystal's structure and ground state.", "The crystal's relaxation began in space group Im-3m with 20 atoms in the primitive cell, and didn't keep that symmetry.", "The electrons with a U may settle in several states, and this is the lowest that a search found in this cell."]}, "run_times": {"this_property": ["r²SCAN+U single point with electric field gradients (20 atoms, 5×5×5 k-mesh, spin-polarised): 76 s on 16 vCPUs (Intel Xeon)."]}}